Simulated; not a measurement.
{"material": "amorphous Hf₀.₈Ba₀.₂O₁.₈ on 4H-SiC", "family": "amorphous insulators on GaN and silicon carbide", "design": {"channel": "4H-SiC", "host": "Hf", "guest": "Ba", "share": 0.2, "nitrogen": 0}, "what": "one cell of amorphous Hf₀.₈Ba₀.₂O₁.₈", "formula": "Ba7Hf28O63", "method": "Quenched from the melt with the learned potential PET-MAD, which also gave the vibrations, and relaxed with its cell in r²SCAN (our DFT code). The gap with vibrations is from one snapshot, so its difference from the gap at rest is noisy. A gap is at Γ. It passes over one filled level for every 20 anions, and up to as many empty ones that are spread over fewer than ten atoms. The optical permittivity is from r²SCAN in VASP.", "check_against_measurements": {"summary": "Barriers for holes were compared with 18 photoemission values from three groups, mostly of simple oxides on GaN. A change of insulator within one group's values was 0.63 eV off, against 1.03 eV for predicting no change, but among the metal oxides alone it was hardly better than predicting no change. Barriers for electrons failed the same check (1.6 eV off, no better than no change), and oxynitrides, the interface's own dipole and the other properties are unchecked.", "properties": {"barrier for holes": {"bar": "missed, with an error in a change of 0.63 eV, where 0.5 was allowed and predicting no change gives 1.03", "least_change_taken_as_resolved": "0.65 eV"}}, "failed": {"barrier for electrons": "an error in a change of 1.63 eV, against a bar of 0.50 and 1.60 for predicting no change"}}, "known_limit": "Against 12 measured cases on GaN and SiC, ten of this method's conduction edges were within about 0.8 eV, as often high as low. MgO's was about 3 eV too low, and that of an oxide of Al and Ti 1.5 eV too high. So a change in the barrier for electrons between insulators was no better than predicting none.", "caveats": ["By our own rule, a cell is partly crystallised if its cations' strongest Bragg peak is over half a perfect crystal's. Glassy ones have 0.15 to 0.4 of it, and some lie between.", "The hybrid's gaps of these glasses can miss those of real films by about 2 eV either way. Silica's is 9.9 eV against a measured 8.9 (Afanas'ev and Stesmans, 2000), and MgO's barriers on GaN are 2.3 eV for holes and 0.1 for electrons, against a measured 1.2 and 2.8 (Supardan and colleagues, 2019)."], "quench_ps": 13.8, "partly_crystallised": false, "density_g_cm3": 7.892, "optical_permittivity_zz": 3.823, "gap_ev": {"r2scan": 4.688, "hse06": 5.689, "dielectric_dependent_pbe0": 6.543, "dielectric_dependent_pbe0_with_vibrations": 6.352}, "cations": {"Ba": {"anions_around": 6.429, "median_bond_angstrom": 2.79}, "Hf": {"anions_around": 6.107, "median_bond_angstrom": 2.095}}, "largest_force_left_ev_angstrom": 0.051, "structure_from_learned_potential": {"lattice_angstrom": [[11.353, 0.0, 0.0], [0.0, 11.353, 0.0], [0.0, 0.0, 11.353]], "sites_fractional": [["Ba", 0.8982, 0.9106, 0.1001], ["Hf", 0.6013, 0.4326, 0.0252], ["Ba", 0.313, 0.6337, 0.0666], ["Hf", 0.1458, 0.1049, 0.9794], ["Hf", 0.1366, 0.3893, 0.8378], ["O", 0.2427, 0.5075, 0.8941], ["O", 0.64, 0.5284, 0.182], ["Hf", 0.4701, 0.0681, 0.43], ["O", 0.8876, 0.6729, 0.8509], ["O", 0.0015, 0.0255, 0.8774], ["O", 0.375, 0.3316, 0.3393], ["O", 0.4751, 0.8586, 0.8042], ["O", 0.9502, 0.2961, 0.7266], ["Hf", 0.501, 0.2686, 0.7471], ["O", 0.6927, 0.0464, 0.1374], ["O", 0.251, 0.9816, 0.8983], ["O", 0.8184, 0.3715, 0.5276], ["O", 0.5293, 0.4278, 0.4797], ["Hf", 0.2206, 0.9776, 0.3064], ["O", 0.9535, 0.4792, 0.1573], ["Hf", 0.9048, 0.1346, 0.7788], ["O", 0.8594, 0.5699, 0.3446], ["Ba", 0.3703, 0.623, 0.7266], ["O", 0.9928, 0.4265, 0.9305], ["Hf", 0.7284, 0.1746, 0.2625], ["O", 0.52, 0.5561, 0.9396], ["Hf", 0.8868, 0.7325, 0.449], ["Hf", 0.6168, 0.9622, 0.7273], ["O", 0.1104, 0.0114, 0.147], ["O", 0.5484, 0.1676, 0.2972], ["O", 0.4742, 0.3623, 0.1393], ["O", 0.4896, 0.0919, 0.0505], ["O", 0.2118, 0.259, 0.5574], ["O", 0.3077, 0.0189, 0.4597], ["O", 0.705, 0.2743, 0.1032], ["Hf", 0.042, 0.2969, 0.5705], ["Hf", 0.7328, 0.6727, 0.2328], ["O", 0.1996, 0.5774, 0.2556], ["O", 0.0205, 0.2105, 0.069], ["O", 0.0009, 0.1069, 0.6146], ["Hf", 0.656, 0.2973, 0.5097], ["O", 0.8181, 0.2018, 0.9232], ["O", 0.6435, 0.8069, 0.1703], ["O", 0.81, 0.6825, 0.0772], ["Hf", 0.0353, 0.1569, 0.2467], ["Hf", 0.5235, 0.4378, 0.2974], ["Hf", 0.6519, 0.1427, 0.9833], ["Hf", 0.0982, 0.588, 0.5638], ["O", 0.695, 0.3529, 0.3361], ["O", 0.268, 0.8111, 0.2992], ["Hf", 0.8817, 0.3282, 0.0515], ["O", 0.1628, 0.2153, 0.8361], ["O", 0.4302, 0.7223, 0.5051], ["O", 0.0564, 0.6847, 0.0784], ["O", 0.4398, 0.5917, 0.2883], ["O", 0.6588, 0.8039, 0.6598], ["Hf", 0.369, 0.2118, 0.1906], ["Hf", 0.3495, 0.3633, 0.5151], ["O", 0.2072, 0.18, 0.275], ["O", 0.873, 0.0601, 0.281], ["O", 0.7702, 0.0528, 0.7035], ["O", 0.0348, 0.4409, 0.454], ["O", 0.4819, 0.0956, 0.7867], ["O", 0.5665, 0.2912, 0.9117], ["Ba", 0.6448, 0.7393, 0.9308], ["Hf", 0.9313, 0.59, 0.9936], ["Hf", 0.8834, 0.3981, 0.3663], ["O", 0.8851, 0.2772, 0.2284], ["O", 0.5499, 0.9217, 0.3564], ["O", 0.9273, 0.6394, 0.5948], ["O", 0.2728, 0.5289, 0.5054], ["O", 0.7377, 0.1436, 0.4487], ["O", 0.5355, 0.9767, 0.5693], ["O", 0.9792, 0.2278, 0.4151], ["O", 0.1676, 0.7105, 0.6634], ["O", 0.4811, 0.2115, 0.552], ["O", 0.8863, 0.8899, 0.5214], ["Hf", 0.5388, 0.9505, 0.1763], ["Ba", 0.8153, 0.4807, 0.7309], ["Ba", 0.2327, 0.0544, 0.6666], ["Hf", 0.9079, 0.0543, 0.466], ["O", 0.3825, 0.0345, 0.244], ["O", 0.1043, 0.4476, 0.676], ["O", 0.0687, 0.6885, 0.4151], ["O", 0.0648, 0.0146, 0.3828], ["O", 0.6508, 0.3213, 0.6849], ["O", 0.6571, 0.9805, 0.9069], ["Hf", 0.0322, 0.6204, 0.2426], ["Ba", 0.9864, 0.8254, 0.7357], ["O", 0.4444, 0.8587, 0.0552], ["Hf", 0.3093, 0.6595, 0.3766], ["O", 0.9044, 0.7661, 0.2707], ["Hf", 0.4201, 0.9733, 0.923], ["Hf", 0.5761, 0.8097, 0.4996], ["O", 0.3836, 0.3836, 0.6953], ["O", 0.2766, 0.1992, 0.047], ["O", 0.7751, 0.4626, 0.9762], ["O", 0.7054, 0.7247, 0.4119]]}, "structure_after_r2scan": {"lattice_angstrom": [[11.134, 0.009, -0.092], [0.009, 11.322, -0.038], [-0.092, -0.038, 11.63]], "sites_fractional": [["Ba", 0.9039, 0.9093, 0.1016], ["Hf", 0.5973, 0.433, 0.0289], ["Ba", 0.3126, 0.6354, 0.0691], ["Hf", 0.1467, 0.1099, 0.9792], ["Hf", 0.1334, 0.3909, 0.836], ["O", 0.2375, 0.5138, 0.8909], ["O", 0.6411, 0.5272, 0.1836], ["Hf", 0.4724, 0.0662, 0.4276], ["O", 0.882, 0.6759, 0.8538], ["O", 0.0009, 0.0294, 0.8752], ["O", 0.3802, 0.3312, 0.3427], ["O", 0.4698, 0.8536, 0.8035], ["O", 0.9548, 0.2961, 0.7305], ["Hf", 0.5033, 0.2656, 0.7479], ["O", 0.6958, 0.0473, 0.1331], ["O", 0.2517, 0.985, 0.9044], ["O", 0.8212, 0.3715, 0.5323], ["O", 0.5343, 0.4302, 0.4815], ["Hf", 0.2201, 0.9741, 0.3037], ["O", 0.961, 0.4813, 0.1449], ["Hf", 0.9003, 0.1354, 0.7803], ["O", 0.8673, 0.5658, 0.3355], ["Ba", 0.3698, 0.629, 0.7285], ["O", 0.9889, 0.4268, 0.9275], ["Hf", 0.7293, 0.177, 0.2603], ["O", 0.5153, 0.5592, 0.948], ["Hf", 0.8914, 0.731, 0.4436], ["Hf", 0.6082, 0.9546, 0.7242], ["O", 0.112, 0.0133, 0.1494], ["O", 0.5489, 0.1575, 0.2885], ["O", 0.4729, 0.3644, 0.1445], ["O", 0.4856, 0.0959, 0.0506], ["O", 0.2145, 0.2584, 0.562], ["O", 0.3095, 0.0147, 0.456], ["O", 0.7064, 0.2761, 0.1047], ["Hf", 0.0414, 0.2955, 0.5742], ["Hf", 0.7339, 0.6736, 0.231], ["O", 0.2024, 0.5694, 0.2539], ["O", 0.0143, 0.2067, 0.0707], ["O", 0.9947, 0.1075, 0.6138], ["Hf", 0.6569, 0.2957, 0.5126], ["O", 0.8145, 0.2032, 0.9207], ["O", 0.6455, 0.8093, 0.1705], ["O", 0.8126, 0.6807, 0.0796], ["Hf", 0.036, 0.1595, 0.247], ["Hf", 0.5248, 0.4407, 0.3004], ["Hf", 0.652, 0.1444, 0.9858], ["Hf", 0.0992, 0.5879, 0.5659], ["O", 0.6944, 0.3495, 0.34], ["O", 0.2625, 0.8065, 0.2944], ["Hf", 0.8831, 0.3327, 0.0545], ["O", 0.1691, 0.218, 0.8405], ["O", 0.4264, 0.7279, 0.5023], ["O", 0.06, 0.6885, 0.0802], ["O", 0.442, 0.595, 0.295], ["O", 0.6548, 0.798, 0.6562], ["Hf", 0.3681, 0.2135, 0.1933], ["Hf", 0.3528, 0.3635, 0.5154], ["O", 0.2083, 0.1837, 0.2794], ["O", 0.8726, 0.0628, 0.2792], ["O", 0.7691, 0.0374, 0.7139], ["O", 0.038, 0.4382, 0.4597], ["O", 0.4687, 0.0935, 0.7759], ["O", 0.5624, 0.2916, 0.9115], ["Ba", 0.6442, 0.7411, 0.9385], ["Hf", 0.9347, 0.5925, 0.9924], ["Hf", 0.8846, 0.3961, 0.3741], ["O", 0.8895, 0.2857, 0.2313], ["O", 0.5526, 0.9199, 0.3546], ["O", 0.9243, 0.6396, 0.5887], ["O", 0.2748, 0.5294, 0.507], ["O", 0.7362, 0.1424, 0.4461], ["O", 0.538, 0.9754, 0.5652], ["O", 0.9792, 0.2272, 0.4174], ["O", 0.1632, 0.714, 0.6647], ["O", 0.4832, 0.2109, 0.5458], ["O", 0.8853, 0.889, 0.5142], ["Hf", 0.5395, 0.9546, 0.1773], ["Ba", 0.8156, 0.4808, 0.7339], ["Ba", 0.2385, 0.0497, 0.6661], ["Hf", 0.9097, 0.0545, 0.4618], ["O", 0.3789, 0.0321, 0.2404], ["O", 0.1037, 0.4494, 0.6769], ["O", 0.077, 0.6827, 0.4147], ["O", 0.0651, 0.0147, 0.3807], ["O", 0.6587, 0.3058, 0.6865], ["O", 0.6395, 0.9844, 0.905], ["Hf", 0.0351, 0.6189, 0.2388], ["Ba", 0.9693, 0.8283, 0.7293], ["O", 0.4474, 0.8604, 0.0538], ["Hf", 0.3044, 0.6583, 0.378], ["O", 0.9081, 0.7665, 0.2706], ["Hf", 0.4248, 0.9731, 0.9239], ["Hf", 0.5779, 0.8078, 0.4951], ["O", 0.3937, 0.3867, 0.6904], ["O", 0.2699, 0.2101, 0.0548], ["O", 0.7708, 0.4649, 0.978], ["O", 0.7074, 0.7191, 0.4081]]}, "run_times": ["r²SCAN and HSE06 on the channel's crystal in our DFT code (8 atoms): 8 s on 16 vCPUs (Intel Xeon).", "melt, quench and vibrations of the glass with PET-MAD, 6 runs (98 atoms): 853 to 956 s each on 4 vCPUs (Intel Xeon).", "r²SCAN relaxation of the glass in our DFT code, 6 runs (98 atoms): 169 to 1,075 s each on 16 vCPUs (AMD EPYC, Intel Xeon).", "levels of the glass in our DFT code, once with HSE06 and twice with dielectric-dependent PBE0, 6 runs (98 atoms): 490 to 875 s each on 16 vCPUs (AMD EPYC, Intel Xeon).", "melt and quench of the insulator on the channel with PET-MAD, 10 runs (278 atoms): 714 to 2,203 s each on 16 vCPUs (AMD EPYC, Intel Xeon).", "r²SCAN relaxation of the stack in our DFT code, 10 runs (374 atoms): 234 to 487 s each on 16 vCPUs (AMD EPYC, Intel Xeon)."]}